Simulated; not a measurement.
{"formula": "SmRhIn", "space_group": "P-62m", "property": "relaxed structure and formation energy", "method": {"name": "r²SCAN", "program": "our DFT code", "known_error": "On compounds of trivalent lanthanides with 4f in the core in our tests, it missed measured volumes by 1.5% and five formation enthalpies by 0.1 eV per atom on average. Its competing phases and elements may have used one too. Put on one zero, their energies agreed within 0.13 meV per atom in nine of ten, but about one magnetic run in fifty ended in another state."}, "notes": ["A learned potential took the relaxation's first steps, and DFT finished it. No distortion of lower symmetry was looked for, except any that an order of spins or orbitals brings, so the crystal may be unstable against one.", "The hull is built from a list of measured and predicted phases of these elements, in the same method. Most of those were relaxed by a learned potential and then loosely by DFT, which in a few left the potential's cell as it was.", "The states at the Fermi level are averaged over about 0.1 eV.", "A label such as Rh1 counts that element's sites, in the structure's order.", "A real form can lie above another if it is made at high pressure or temperature. DFT can also misrank two forms, as r²SCAN puts rutile above anatase, and hcp Co above bcc.", "Sm is calculated as trivalent, with its 4f electrons held in the core, so their moment and levels are left out. Its PAW file is pslibrary's, regenerated with an added f projector that was set by agreement with VASP.", "Holding 4f in the core leaves false steps in formation energy from one lanthanide to the next. The energy above the hull mostly cancels these steps. A frozen 4f shell overstates the lanthanides' contraction. In our r²SCAN tests against measured cells, insulators' volumes were typically 2% too large with Pr or Nd and 1 to 2% too small with Dy to Tm, against 0.5% too large with Y, La or Lu."], "values": {"formation_energy_eV_per_atom": -0.826, "energy_above_hull_meV_per_atom": 6, "band_gap_eV": 0.0, "states_at_fermi_level_per_eV_per_atom": 0.65, "unenhanced_sommerfeld_coefficient_mJ_per_K2_per_mol_of_atoms": 1.54, "density_g_per_cm3": 9.35, "volume_Å3_per_atom": 21.79, "magnetic_order_without_4f_moments": "none", "dimensions_of_bonding": 3, "is_polar": false, "nearest_neighbours_Å": {"Rh–In": 2.75, "Sm–Rh": 3.03}, "neighbours": {"Sm": "5 Rh (4 at 3.03 and 1 at 3.09 Å) and 6 In (2 at 3.24 and 4 at 3.35 Å)", "Rh1": "6 In at 2.75 Å and 3 Sm at 3.09 Å", "Rh2": "3 In at 2.87 Å and 6 Sm at 3.03 Å", "In": "4 Rh (2 at 2.75 and 2 at 2.87 Å), 6 Sm (2 at 3.24 and 4 at 3.35 Å) and 2 In at 3.30 Å"}, "shortest_distances_of_other_pairs_Å": {"Sm–Sm": 3.95, "Rh–Rh": 3.98}, "lowest_mixture_of_other_formulas": [{"formula": "Sm3Rh2In4", "space_group": "P-6", "share_of_atoms": 0.5, "formation_energy_eV_per_atom": -0.785, "structure_is_by_analogy": true}, {"formula": "Sm2Rh2In", "space_group": "Immm", "share_of_atoms": 0.278, "formation_energy_eV_per_atom": -0.813, "structure_is_from": "Alexandria"}, {"formula": "SmRh2In", "space_group": "P4/mmm", "share_of_atoms": 0.222, "formation_energy_eV_per_atom": -0.751, "structure_is_from": "Alexandria"}], "energy_above_that_mixture_meV_per_atom": -40}, "measured": ["Measured at an unlisted temperature: a = 7.509 Å and c = 3.975 Å (Lukachuk et al., Intermetallics 11, 581, 2003; COD 1534768). The relaxed volume is 1.1% larger. In the measured cell, the relaxed fractional coordinates put every atom within 0.01 Å of its measured place.", "Measured: volume 21.57 Å³/atom (diffraction)."], "structure": {"cell": {"a": 7.541, "c": 3.983}, "sites": [["Sm", "3f", 0.4094, 0, 0], ["Rh", "1a", 0, 0, 0], ["Rh", "2d", "1/3", "2/3", 0.5], ["In", "3g", 0.7477, 0, 0.5]], "relaxed_in": "r²SCAN", "before_relaxation": {"source": "a measured one from the Crystallography Open Database", "space_group": "P-62m", "cell": {"a": 7.509, "c": 3.975}, "sites": [["Sm", "3f", 0.4092, 0, 0], ["Rh", "1a", 0, 0, 0], ["Rh", "2d", "1/3", "2/3", 0.5], ["In", "3g", 0.7476, 0, 0.5]]}}, "notes_on_the_results": {"notes": ["The formation energy is relative to rhombohedral Sm, fcc Rh and tetragonal In.", "The crystal lies 6 meV per atom above another structure of this formula, one built by analogy with a form of LuRhIn, in space group Pnma. That structure has a formation energy of −0.832 eV per atom and 21.8 Å³ per atom, and is listed with 12 atoms in its primitive cell. On its own mesh of k-points, that structure's gap is zero in r²SCAN.", "The relaxed crystal is itself among the listed phases, one from the Materials Project, and the Materials Project or the COD lists a sample in its space group.", "No lower state came from starting with parallel or opposed spins."]}, "run_times": {"relaxation_and_ground_state": ["The learned potential PET-OMat, first guess at the structure, which DFT may not use (9 atoms): 8 s on 4 vCPUs (Intel Xeon).", "Our DFT code, r²SCAN single point, 10 runs (9 atoms): from 7 s (225 k-points, light settings) to 25 s (637 k-points) on 4 vCPUs (AMD EPYC), summing to 2.7 min.", "Our DFT code, r²SCAN single point, 3 runs (18 atoms, spin-polarised, light settings): from 20 s (5×5×5 k-mesh) to 41 s (162 k-points) on 16 vCPUs (AMD EPYC), summing to 83 s.", "Our DFT code, r²SCAN relaxation (9 atoms, 250 k-points, 5 steps): 15 s on 4 vCPUs (AMD EPYC).", "Our DFT code, r²SCAN single point with band energies (9 atoms, 270 k-points, bands at 128 k-points): 14 s on 16 vCPUs (AMD EPYC).", "Together these used 38 vCPU-minutes."]}}